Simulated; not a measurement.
{"formula": "NiInSe2", "space_group": "Cc", "property": "magnetic moments under pressure", "method": {"name": "r²SCAN, from cells of slightly less and more volume with the shape and atoms relaxed, at 0 K", "program": "dft", "known_error": "In our tests of r²SCAN on three strongly magnetic metals, the net moment's fall with pressure was within 12% of the measured one in two of them, but three times too small in YFe₂, and in 29 crystals whose d ln m/d ln V was 1 or more, another meta-GGA found no magnetic order in half, and typically differed by a factor of two in the rest."}, "notes": ["The remaining notes are on the crystal's structure and ground state.", "Without a U, r²SCAN can turn an insulating sulfide or selenide with moments into a metal, as r²SCAN did GaV₄S₈ in our tests, though most such metals had no gap in HSE06 either.", "r²SCAN can give a metal moments that are too large, or that the real one lacks, and can choose the wrong order."], "values": {"log_moment_slope_with_log_volume": 0.43, "hydrostatic_bulk_modulus_GPa": 58.3}, "structure": {"cell": {"a": 8.3, "b": 8.072, "c": 7.026, "beta": 125.3}, "sites": [["Ni", "4a", 0, 0.1133, 0], ["In", "4a", 0.0086, 0.3777, 0.5], ["Se", "4a", 0.12, 0.1106, 0.7658], ["Se", "4a", 0.1537, 0.3475, 0.2512]], "relaxed_in": "r²SCAN", "starting_structure": "a calculated one from the Alexandria database"}, "ground_state": {"method": "r²SCAN", "program": "dft", "energy_above_hull_meV_per_atom": 80, "magnetic_order": "ferromagnetic"}, "notes_on_the_results": {"notes": ["With 2% less and more volume (steps of 0.02 in ln V), and the shape and atoms relaxed, in the same magnetic order, the pressure changes by +1.22 and −1.11 GPa, which is a bulk modulus of 58.3 GPa. Each 1% of volume changes a by 0.30%, b by 0.33% and c by 0.38%, and the angles too.", "The integral of the spin density's size, which is 0.28 μB per atom, changes by −0.85% when squeezed and by +0.88% when stretched, so d ln m/d ln V is 0.43. The net moment doesn't change.", "The remaining notes are on the crystal's structure and ground state.", "The crystal's relaxation began in space group I-42d with 8 atoms in the primitive cell, and didn't keep that symmetry."]}, "run_times": {"this_property": ["r²SCAN relaxation in a fixed cell, 7 runs (16 atoms, 210 k-points, spin-polarised): from 2.2 min (1 step) to 6.4 min (4 steps) on 16 vCPUs (Intel Xeon), summing to 33 min."]}}